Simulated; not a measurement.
{"formula": "InP3O9", "space_group": "Cc", "property": "spin–orbit splittings at the band edges", "method": {"name": "r²SCAN with spin–orbit coupling", "program": "dft", "known_error": "In our tests on 11 semiconductors with no atom heavier than tellurium, r²SCAN's split-off energies were typically 5% under the measured ones (in Carrier and Wei, arXiv:cond-mat/0403409), while its gaps are usually too narrow, and its spin splittings have had only one test against measurement (Sakano et al., arXiv:1205.3005)."}, "notes": ["The bands, and so the gap, were made self-consistent with spin–orbit coupling, with no atom moved.", "The remaining notes are on the crystal's structure and ground state.", "The gap in r²SCAN is typically 20 to 30% too narrow, by our tests."], "values": {"r²SCAN_gap_without_the_coupling_eV": 5.42, "r²SCAN_gap_with_the_coupling_eV": 5.42, "valence_top_at": "Γ", "conduction_bottom_at": "Γ", "valence_spin_splitting_meV": 0, "valence_spin_splitting_coefficient_α_eV_Å": "under 0.05", "conduction_spin_splitting_meV": 0, "conduction_spin_splitting_coefficient_α_eV_Å": "under 0.05"}, "measured": ["Measured on In(PO3)3 (phase not stated): band gap 5.6 eV."], "structure": {"cell": {"a": 13.616, "b": 6.611, "c": 9.703, "beta": 127.56}, "sites": [["In", "4a", 0, 0.2352, 0], ["P", "4a", 0.1447, 0.1045, 0.8289], ["P", "4a", 0.2438, 0.4291, 0.7293], ["P", "4a", 0.355, 0.0835, 0.671], ["O", "4a", 0.0367, 0.1198, 0.831], ["O", "4a", 0.1359, 0.0478, 0.2086], ["O", "4a", 0.1605, 0.4167, 0.0973], ["O", "4a", 0.1685, 0.3211, 0.785], ["O", "4a", 0.2599, 0.2599, 0.6267], ["O", "4a", 0.27, 0.073, 0.0189], ["O", "4a", 0.3661, 0.4944, 0.8902], ["O", "4a", 0.397, 0.0142, 0.3372], ["O", "4a", 0.4523, 0.1621, 0.6598]], "relaxed_in": "r²SCAN", "starting_structure": "a calculated one from the Materials Project"}, "ground_state": {"method": "r²SCAN", "program": "dft", "energy_above_hull_meV_per_atom": 0, "magnetic_order": "none"}, "notes_on_the_results": {"notes": ["Without the coupling, neither edge is a threefold level that lies clear of the other bands, so no split-off energy is given.", "Spins at the valence edge: the band's two branches lie within 1 meV of each other. Near Γ they have no splitting that is linear in k, or one with a coefficient under 0.05 eV Å.", "Spins at the conduction edge: the band's two branches lie within 1 meV of each other. Near Γ they have no splitting that is linear in k, or one with a coefficient under 0.05 eV Å."]}, "run_times": {"this_property": ["r²SCAN+SOC single point with band energies (26 atoms, 36 k-points, with a search for the band edges over many further k-points): 92 s on 16 vCPUs (AMD EPYC)."]}}